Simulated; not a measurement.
{"formula": "Mg8IrAg2", "space_group": "Immm", "property": "Mössbauer parameters", "of": {"nucleus": "193Ir"}, "method": {"name": "r²SCAN", "program": "our DFT code", "known_error": "These runs use's own PAW data, which differ from the ground state's."}, "notes": ["Spin–orbit coupling is left out, which can move the gradients at and beside Ir. In our tests it moved some heavy elements' by next to nothing, and Bi's in Bi₂Se₃ by over half.", "Where the asymmetry is near 1, the signs and Vzz's axis say little."], "structure": {"cell": {"a": 4.523, "b": 7.444, "c": 12.457}, "sites": [["Mg", "4g", 0, 0.2984, 0], ["Mg", "4i", 0, 0, 0.1387], ["Mg", "8l", 0, 0.2263, 0.3499], ["Ir", "2b", 0, 0.5, 0.5], ["Ag", "4j", 0.5, 0, 0.3062]], "relaxed_in": "r²SCAN", "starting_structure": "a calculated one from the Alexandria database"}, "values": {"sites": {"Ir": {"isomer_shift_mm_per_s": 0.09, "quadrupole_splitting_mm_per_s": 1.58, "Vzz_1e21_V_per_m2": 9.12, "asymmetry": 0.9, "Vzz_axis": "along c"}}}, "ground_state": {"method": "r²SCAN", "program": "our DFT code", "energy_above_hull_meV_per_atom": 41, "magnetic_order": "none"}, "repeats": [{"of": "a Mössbauer calculation", "report": ["Mössbauer parameters of ¹⁹³Ir, by VASP in r²SCAN, for the crystal at rest and without moments. Every atom is held where it was in our DFT code's calculation of the quadrupole splitting.", "Ir: quadrupole splitting −1.86 mm/s, from Vzz = −11.0 along b and η = 0.78.", "Vzz is in 10²¹ V/m², and the splitting is for Q = +751 mb.", "Spin–orbit coupling is left out, which can move the gradients at and beside Ir.", "By ABINIT in r²SCAN, with every atom held where it was in our DFT code's calculation, the isomer shift of ¹⁹³Ir is +0.03 mm/s at Ir. ABINIT freezes the core electrons, so it has a straight-line calibration of its own, which misses 7 measured sites by 0.18 mm/s on average.", "ABINIT's shift is for our DFT code's structure, and comes from a line of its own, fitted to nearly the same measured crystals. The number of sites follows from the structure, which the repeat holds, so it isn't checked.", "In our repeats of about 150 crystals, VASP's gradients of over 10²¹ V/m² at Os to Hg differed in size from those of our DFT code by a median 19%, and were the larger four times in five."]}], "notes_on_the_results": {"notes": ["The parameters are for atoms at rest. Velocities are for the γ ray of 73 keV. The splitting has the sign of eQVzz, for the ground level's tabulated quadrupole moment Q of +751 mb (Stone, IAEA, INDC(NDS)-0833, 2021).", "By Löwdin's projections in our DFT code, Ir's d orbitals hold 8.77 electrons, and dxy + dx²−y² − (dxz + dyz)/2 − dz² is 0.00, with z along the axis of Vzz. These counts move charge from anions to cations, so they compare only between sites with like neighbours, and to about 0.03 electron. A positive imbalance makes Vzz more positive, but uneven p orbitals, which aren't counted, often outweigh it.", "The isomer shift is against Ir metal, from the density at the nucleus by a straight line that is fitted to the measured shifts of 7 sites. So few sites make the known error itself unsure, and five of them are complex ions, which we calculated in salts of our own choice."]}, "run_times": {"this_property": ["Our DFT code, r²SCAN single point with electric field gradients (11 atoms, 960 k-points): 51 s on 4 vCPUs (Intel Xeon).", "Our DFT code, r²SCAN single point with electric field gradients on a coarser k-mesh as a check (11 atoms, 480 k-points): 62 s on 4 vCPUs (Intel Xeon).", "Our DFT code, r²SCAN single point (11 atoms, 480 k-points): 11 s on 16 vCPUs (AMD EPYC).", "Together these used 10 vCPU-minutes."]}}